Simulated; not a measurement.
{"formula": "AgRhGeS4", "space_group": "Imma", "property": "band gap", "method": {"name": "HSE06, without phonons or spin–orbit coupling, but for the values that name the coupling", "program": "dft"}, "values": {"band_gap_eV": 1.56, "gap_type": "direct", "valence_top_at": "Γ", "conduction_bottom_at": "Γ", "least_direct_gap_eV": 1.56, "band_gap_with_spin_orbit_eV": 1.56}, "structure": {"cell": {"a": 7.206, "b": 7.272, "c": 10.053}, "sites": [["Ag", "4e", 0, 0.25, 0.6177], ["Rh", "4a", 0, 0, 0], ["Ge", "4c", 0.25, 0.25, 0.25], ["S", "8h", 0, 0.0218, 0.2357], ["S", "8i", 0.2136, 0.25, 0.0132]], "relaxed_in": "r²SCAN", "starting_structure": "a guess, made by putting other elements into another crystal's structure, and relaxing or resizing it with learned potentials"}, "ground_state": {"method": "r²SCAN", "program": "dft", "energy_above_hull_meV_per_atom": 0, "band_gap_eV": 0.99, "magnetic_order": "none"}, "notes_on_the_results": {"notes": ["Spin–orbit coupling doesn't change the gap in r²SCAN on this structure, and so is taken not to change HSE06's."], "on_the_method": {"known_error": "In our tests on 13 compounds of Ru, Rh or Os without moments, to which it gave under 2.3 eV, HSE06's gap was always wider than the measured one, by 0.35 eV on average."}}, "run_times": {"this_property": ["HSE06 single point with band energies (14 atoms, 4×4×4 k-mesh, bands at 1 k-point): 42 s on 16 vCPUs (AMD EPYC).", "r²SCAN+SOC single point with band energies (14 atoms, 48 k-points, with a search for the band edges over many further k-points): 15 s on 16 vCPUs (AMD EPYC).", "Together these used 15 vCPU-minutes.", "Of these, the runs added for a study of the band edges with spin–orbit coupling (methods run: r²SCAN+SOC) used 4.0 vCPU-minutes.", "A calculation may also rest on runs that weren't added for it."]}}